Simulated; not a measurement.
{"formula": "Ba2Al", "space_group": "I4/mmm", "property": "magnetic ground state among collinear orders", "method": {"name": "r²SCAN+rVV10", "program": "dft", "known_error": "On metals with no moment on V to Ni or in an f shell in our tests, it told rightly whether a magnet has a net moment or is an antiferromagnet in 4 of 7, gave moments to 7 of 18 that have no magnetic order, and made weak magnets' moments several times too large. Its competing phases and elements may have used any of our builds. Put on one zero, their energies agreed within 0.13 meV per atom in nine of ten, but about one magnetic run in fifty ended in another state."}, "notes": ["The moments are spins alone, and a site's is that within a sphere whose radius is about 0.4 of its atom's shortest bond."], "caution": "Some of these results are doubtful; see the notes after them.", "structure": {"cell": {"a": 4.212, "c": 15.126}, "sites": [["Ba", "4e", 0, 0, 0.3743], ["Al", "2a", 0, 0, 0]], "relaxed_in": "r²SCAN+rVV10", "starting_structure": "a calculated one from the Alexandria database"}, "values": {"magnetic_order": "antiferromagnetic", "kind_of_order_is_decided_in_this_method": false, "net_moment_μB_per_formula_unit": 0.0, "site_moments_μB": {"Al": [0.16, -0.16]}, "list_of_orders": [{"order": "the ground state's order (spins opposed in all of the Al–Al pairs at 4.22 Å)", "energy_meV_per_magnetic_atom": -3.7}, {"order": "parallel spins (0.1 μB on Al)", "energy_meV_per_magnetic_atom": 0}]}, "ground_state": {"method": "r²SCAN+rVV10", "program": "dft", "energy_above_hull_meV_per_atom": 62}, "notes_on_the_results": {"notes": ["By their coarse meshes of k-points, the list's energies can be several meV off.", "Another structure of this formula, one from Alexandria in space group C2/m, lies 24 meV per atom below the crystal.", "The magnetic order is undecided, since the lowest states are too close to rank with confidence. The values are for one of them. Spins are opposed in all of the Al–Al pairs at 4.21 Å and in none at 5.96 Å. The spins form alternating (110) layers, 3.0 Å apart. Only some starts reach its moments, and DFT often gives such a metal moments that the real one lacks, so this one's may not be real.", "This is the lowest state found from seven collinear starts. The list's distances and energies, per Al, are from rougher runs with fewer k-points, on the structure relaxed from parallel spins. With the two compared states relaxed and with the full k-points, this state lies 3.1 meV per Al below the state without moments."]}}